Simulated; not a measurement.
{"formula": "UN2", "space_group": "Fm-3m", "property": "phonon spectrum", "method": {"name": "harmonic phonons by finite displacements in r²SCAN", "program": "Our DFT code for the forces and phonopy 4.13 for the interpolation, with our own scripts for the force constants and sums", "known_error": "In our tests of r²SCAN, 11 of 136 crystals with a measured structure had an imaginary mode, and in 7 crystals whose lowest mode was at 20i to 73i cm⁻¹, VASP's lay within 9 cm⁻¹ of it."}, "notes": ["The force constants are from frozen waves at 11 distinct wavevectors, on a superlattice that is at least 18 Å across.", "The LO–TO splitting is from Born charges and ε∞ found by perturbation theory in our DFT code with r²SCAN.", "The optical frequencies at Γ are without the shift of the longitudinal modes.", "The zone's boundary is listed only where a wave doubles the cell.", "The dispersion's lines are in the reciprocal axes of the conventional cell, and run from Γ up to the wave that doubles the primitive cell. A point with * is interpolated, which is least sure for the lowest branches, and can make a real mode imaginary. At ζ = 0 the longitudinal modes have their shift for that direction.", "A negative frequency is an imaginary one.", "The vibrations are calculated without spin–orbit coupling, which can shift them with such heavy atoms.", "The remaining notes are on the crystal's structure and ground state.", "In our tests against measurement, r²SCAN bound U₂N₃ too strongly, by 0.12 to 0.15 eV per atom, though it had UN's formation energy right."], "caution": "Some of these results are doubtful; see the notes after them.", "structure": {"cell": {"a": 5.264}, "sites": [["U", "4a", 0, 0, 0], ["N", "8c", 0.25, 0.25, 0.25]], "relaxed_in": "r²SCAN", "starting_structure": "a measured one from the Crystallography Open Database"}, "values": {"has_imaginary_modes": true, "most_imaginary_frequency_cm-1": -147, "most_imaginary_at": "W", "highest_frequency_cm-1": 701, "optical_frequencies_at_gamma_cm-1": [317, 317, 317, 513, 513, 513], "highest_longitudinal_frequency_at_gamma_cm-1": 588, "frequencies_at_zone_boundary_cm-1": {"L": [113, 113, 195, 409, 409, 428, 428, 504, 595], "X": [129, 129, 197, 197, 216, 233, 550, 550, 701]}, "dispersion_cm-1": {"(ζ, 0, 0)": {"ζ = 0": [0, 0, 0, 317, 317, 513, 513, 513, 588], "ζ = 1/4*": [35, 35, 100, 306, 306, 478, 521, 521, 603], "ζ = 1/2": [71, 71, 176, 271, 271, 389, 534, 534, 643], "ζ = 3/4*": [106, 106, 220, 226, 226, 277, 545, 545, 684], "ζ = 1": [129, 129, 197, 197, 216, 233, 550, 550, 701]}, "(ζ, ζ, 0)": {"ζ = 0": [0, 0, 0, 317, 317, 513, 513, 513, 588], "ζ = 1/4": [59, 78, 116, 291, 346, 481, 493, 523, 602], "ζ = 1/2": [113, 138, 171, 197, 395, 433, 434, 542, 641], "ζ = 3/4": [78, 125, 155, 205, 277, 339, 518, 553, 684], "ζ = 1": [129, 129, 197, 197, 216, 233, 550, 550, 701]}, "(ζ, ζ, ζ)": {"ζ = 0": [0, 0, 0, 317, 317, 513, 513, 513, 588], "ζ = 1/8*": [47, 47, 72, 321, 321, 507, 507, 512, 587], "ζ = 1/4*": [85, 85, 136, 339, 339, 488, 488, 508, 590], "ζ = 3/8*": [106, 106, 180, 374, 374, 458, 458, 504, 595], "ζ = 1/2": [113, 113, 195, 409, 409, 428, 428, 504, 595]}}, "density_of_states": {"bin_width_cm-1": 40, "percent_of_modes": [0, 2, 11, 11, 10, 4, 3, 6, 6, 5, 5, 5, 7, 10, 3, 4, 5, 2], "percent_imaginary": 0.9}, "mean_frequency_cm-1": null, "zero_point_energy_meV_per_atom": null, "vibrational_entropy_J_per_K_mol_atoms": null, "isochoric_heat_capacity_J_per_K_mol_atoms": null}, "ground_state": {"method": "r²SCAN", "program": "our DFT code", "energy_above_hull_meV_per_atom": 0, "magnetic_order": "none"}, "notes_on_the_results": {"notes": ["There are imaginary modes at 1 of the 11 wavevectors that were calculated. The lowest calculated mode is 147i cm⁻¹ at W. It has 100% of its kinetic energy on N. N moves furthest. So the crystal would distort at 0 K, unless zero-point motion prevents it. Heat can make such a structure stable, which harmonic phonons can't show.", "The sums over the modes don't count as values, since they need every mode to be real. With every imaginary mode, which is 0.9% of all, taken as a real one of the same size, the sums over the zone give a mean frequency of 336 cm⁻¹, a zero-point energy of 62.4 meV per atom, and at 298 K an entropy of 21.0 and a heat capacity of 19.5 J/(K·mol of atoms).", "The remaining notes are on the crystal's structure and ground state.", "At its size, the gap in r²SCAN is typically 20 to 40% too narrow, by our tests, and can be under half the real one."]}, "run_times": {"this_property": ["Our DFT code, r²SCAN single point, 3 runs (3 atoms, 2,048 k-points): 6 to 26 s each on 4 vCPUs (AMD EPYC), summing to 53 s.", "Our DFT code, r²SCAN single point, 20 runs: from 12 s (6 atoms, 1,024 k-points) to 64 s (24 atoms, 256 k-points) on 16 vCPUs (AMD EPYC), summing to 14 min.", "Our DFT code, r²SCAN DFPT permittivity and Born charges with their ground state (3 atoms, 9×9×9 k-mesh, 10×10×10 k-mesh for the field's response in a reduced basis, 14×14×14 k-mesh for the sum of the electric susceptibility): 33 s on 4 vCPUs (AMD EPYC).", "phonopy, phonon spectrum and thermal properties from given force constants (3 atoms): 3 s on 4 vCPUs (AMD EPYC).", "phonopy, phonon density of states from given force constants (3 atoms): 5 s on 4 vCPUs (AMD EPYC).", "phonopy, phonon dispersion from given force constants (3 atoms): 2 s on 4 vCPUs (AMD EPYC).", "Together these used 3.8 vCPU-hours."]}}